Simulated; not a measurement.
{"material": "amorphous SiO₂/largely crystalline HfO₂ with an oxide layer of 75% Sr and 25% B", "family": "dipole layers between amorphous silica and largely crystalline hafnia", "design": {"dopant": "B", "codopant": "Sr", "share": 75}, "added_cations_1e14_per_cm2": {"B": 1.81, "Sr": 5.44}, "method": "Learned potentials made this structure. NEP89 quenched the two films, and PET-MAD relaxed them, and then, with every mass set to 25 u, melted the middle of the stack at 5000 K, held it at 3200 K for 4.5 ps, cooled it to 1400 K in 9 ps and then to 100 K, and relaxed it. r²SCAN at 500 eV (PAW, Γ point, dipole correction) then relaxed it for up to 12 steps, towards 0.12 eV/Å. Atoms tagged 0 stayed where the potentials put them, and those tagged 2 moved as one body. The undoped stacks' and crystalline oxides' values were calculated beforehand in the DFT code, with the same PAW files. A threshold shift is the vacuum step of a blank, which is the same stack with a layer of HfO₂, less this stack's.", "check_against_measurements": "This method missed its check: for six elements, differences between mean shifts were 0.32 V off, where 0.25 was allowed and predicting no change gives 0.44. That supports a large change's direction, and not its size. The other quantities are unchecked. No measured shift was compared for B. Measured with Sr alone, in other stacks: the most negative of five caps of unknown dose (Kirsch et al., Applied Physics Letters, 2008), whose shifts were 0.25 to 0.6 V in size (Sivasubramani et al., VLSI Symposium 2007).", "limits": "There is no silicon channel, gate metal or fixed charge, and the layer was put at the interface by hand. The potentials have no explicit long-range electrostatics. PET-MAD's energies favour large dipoles more than r²SCAN's do, so it probably exaggerates differences between layers. The slab's free faces can set its gap. The melt's height is fixed by an assumed volume for each oxide, which the added thickness mostly repeats.", "note": "This is one small glass. Its step scatters from glass to glass by 0.6 to 1.2 V, depending on the layer, so only the mean of many is a prediction. A state's shares are as the DFT code divides it among the atoms, and another division would give other shares.", "zero_of_the_shifts": "The blank only adds HfO₂ to HfO₂, which should shift nothing, yet its vacuum step lies 0.26 ± 0.05 V from that of the stack with no layer, for an unknown cause. So the zero of these shifts is unsure by about that much, and those from the blank were mostly more negative than the measured ones.", "threshold_shift_of_all_cells_V": {"mean": -0.932, "standard_error": 0.089, "cells": 127, "mean_from_the_stack_with_no_layer": -0.661}, "r2SCAN": {"vacuum_step_hafnia_less_silica_eV": -0.276, "slab_gap_eV": 4.135, "highest_filled_state_shares": {"O": 0.95, "Si": 0.0, "Hf": 0.05, "Sr": 0.0, "B": 0.0}, "lowest_empty_state_shares": {"O": 0.65, "Si": 0.16, "Hf": 0.04, "Sr": 0.14, "B": 0.02}, "threshold_shift_V": -1.404, "largest_force_left_eV_per_angstrom": 0.2, "dopants": {"B": {"effective_coordination_number": 2.94, "oxygen_bond_angstrom": 1.375, "share_of_its_oxygens_on_Si": 0.2, "share_of_its_oxygens_on_Hf": 0.4}, "Sr": {"effective_coordination_number": 5.46, "oxygen_bond_angstrom": 2.527, "share_of_its_oxygens_on_Si": 0.58, "share_of_its_oxygens_on_Hf": 0.5}}, "Si_O_Si_bridges": 42, "oxygens_on_one_Si": 12, "O_O_bonds": 0}, "structure_from_the_learned_potentials": {"cell_angstrom": [10.5, 10.5, 29.0], "elements": "O O Si O O Si O Si Si O O O Si O O O O O O O O O O Si O O O O O Si Si O Si Si O O O O Si O O O O Si Si O Si Si Si O O Si Si O Si O O O Si O O O Si O Si O O Si O O O Si O O Hf O O O Hf O Hf O O O O O O Hf O O Hf O O O O O Hf O Hf O Hf O Hf O Hf Hf O Hf Hf Hf O Hf O O Hf O O Hf O Hf O Hf O O O O O O O O Hf Hf O Hf O O O O Hf O Hf O O O O Sr B O O B Sr O O O Sr O O Sr Sr O Sr", "tags": "10111001000001111011110001100110010111100010001010000010110100100001101012122121121112211211112112221122221222212121212211221221111211122221121211111111111111111", "positions_angstrom": [[6.662, 6.997, 11.198], [4.267, 9.809, 8.743], [4.15, 4.049, 12.785], [0.586, 3.063, 18.178], [3.798, 3.396, 11.324], [1.011, 0.326, 6.695], [6.202, 9.382, 6.822], [7.402, 0.329, 11.73], [4.406, 6.244, 7.164], [1.91, 1.123, 5.594], [3.037, 5.492, 7.555], [6.726, 3.792, 5.134], [10.164, 8.204, 6.583], [2.115, 9.919, 10.536], [1.584, 1.952, 11.386], [3.035, 5.142, 13.116], [8.245, 1.838, 11.627], [7.624, 4.59, 7.553], [3.328, 1.494, 9.597], [6.949, 5.48, 15.859], [1.893, 8.02, 13.394], [4.311, 2.909, 13.959], [8.337, 10.475, 7.813], [10.288, 6.881, 9.124], [7.386, 8.302, 8.861], [2.046, 3.82, 9.358], [8.012, 9.341, 11.2], [5.408, 3.419, 7.416], [9.9, 5.67, 8.118], [3.834, 2.584, 15.528], [6.189, 6.339, 12.668], [10.489, 1.35, 7.401], [3.357, 1.663, 6.121], [1.602, 0.367, 11.847], [8.288, 2.269, 6.481], [1.01, 6.818, 10.168], [2.748, 0.02, 12.961], [3.706, 9.001, 15.055], [7.683, 7.949, 10.384], [9.252, 4.658, 5.631], [2.946, 2.609, 7.402], [0.332, 9.541, 5.97], [4.754, 1.386, 16.179], [2.288, 4.052, 7.73], [7.985, 3.82, 6.162], [8.599, 2.178, 9.117], [7.423, 2.25, 10.226], [4.647, 9.438, 7.202], [2.871, 0.005, 9.208], [0.233, 6.815, 5.948], [1.908, 10.267, 7.92], [6.268, 4.406, 8.406], [8.918, 1.454, 7.719], [4.84, 5.424, 5.798], [2.473, 9.375, 14.131], [10.433, 8.205, 8.197], [4.201, 4.004, 16.287], [6.582, 3.616, 9.816], [7.622, 9.087, 7.476], [9.062, 7.1, 10.26], [4.16, 0.255, 6.348], [5.475, 5.844, 8.373], [2.659, 2.716, 10.416], [4.175, 7.852, 6.954], [10.364, 5.351, 6.586], [8.543, 8.26, 6.423], [1.026, 4.237, 6.729], [1.569, 0.692, 16.249], [7.55, 6.177, 13.606], [4.233, 2.712, 5.204], [6.47, 0.899, 10.45], [5.255, 3.833, 5.82], [8.018, 9.161, 17.966], [6.715, 0.85, 23.805], [7.11, 2.487, 19.752], [6.718, 4.349, 23.815], [1.464, 0.848, 23.806], [8.438, 2.699, 18.079], [2.759, 9.59, 23.437], [0.399, 6.161, 18.234], [7.074, 5.954, 19.792], [9.485, 2.598, 22.046], [5.626, 0.799, 20.159], [2.836, 4.447, 19.934], [2.315, 1.995, 15.549], [9.157, 7.85, 23.858], [6.763, 6.096, 21.853], [4.265, 4.283, 18.479], [5.575, 4.453, 20.168], [6.76, 9.6, 21.848], [1.788, 6.206, 19.655], [0.39, 0.944, 20.187], [2.81, 8.146, 19.386], [5.566, 7.661, 20.031], [6.764, 2.606, 21.851], [8.433, 6.055, 18.24], [9.492, 7.791, 18.684], [1.512, 6.094, 21.853], [2.762, 2.594, 23.439], [6.716, 7.851, 23.807], [6.877, 9.539, 19.658], [8.09, 7.817, 20.132], [8.011, 9.596, 23.432], [4.232, 9.592, 22.046], [0.098, 0.848, 22.332], [8.012, 2.596, 23.436], [2.391, 0.124, 17.555], [8.012, 6.096, 23.439], [2.761, 6.091, 23.441], [0.097, 7.846, 22.332], [3.905, 7.844, 23.864], [4.291, 0.964, 18.425], [3.91, 4.342, 23.865], [8.167, 4.258, 20.076], [5.346, 7.844, 22.336], [0.384, 7.873, 20.214], [4.234, 6.094, 22.053], [9.687, 4.355, 18.631], [1.464, 7.843, 23.808], [0.101, 4.347, 22.336], [3.277, 6.084, 18.033], [1.501, 9.82, 19.603], [9.156, 0.844, 23.857], [9.483, 9.598, 22.04], [5.881, 5.79, 17.995], [3.904, 0.838, 23.859], [1.514, 2.604, 21.852], [8.08, 0.681, 19.582], [0.343, 4.443, 20.272], [3.165, 2.631, 18.273], [4.49, 7.708, 18.363], [5.351, 4.346, 22.34], [2.939, 0.757, 19.934], [1.7, 2.614, 19.721], [5.688, 2.613, 18.354], [4.237, 2.596, 22.052], [1.51, 9.595, 21.85], [9.16, 4.345, 23.859], [5.346, 0.844, 22.334], [5.263, 9.604, 18.183], [9.045, 0.584, 17.673], [1.467, 4.346, 23.814], [7.904, 0.738, 16.095], [9.484, 6.097, 22.049], [5.503, 7.387, 16.407], [5.97, 9.744, 15.306], [7.651, 5.196, 14.619], [5.606, 4.802, 12.506], [7.137, 0.141, 13.269], [6.179, 6.248, 16.682], [10.283, 8.102, 12.228], [0.031, 1.149, 16.426], [5.036, 7.268, 13.216], [1.332, 10.036, 15.104], [3.46, 6.534, 15.038], [8.256, 4.028, 14.549], [0.006, 9.529, 18.211], [9.326, 1.476, 14.114], [6.797, 2.908, 16.198], [0.153, 10.449, 12.364], [3.075, 6.966, 11.471]]}, "structure_after_r2SCAN": {"cell_angstrom": [10.5, 10.5, 29.0], "elements": "O O Si O O Si O Si Si O O O Si O O O O O O O O O O Si O O O O O Si Si O Si Si O O O O Si O O O O Si Si O Si Si Si O O Si Si O Si O O O Si O O O Si O Si O O Si O O O Si O O Hf O O O Hf O Hf O O O O O O Hf O O Hf O O O O O Hf O Hf O Hf O Hf O Hf Hf O Hf Hf Hf O Hf O O Hf O O Hf O Hf O Hf O O O O O O O O Hf Hf O Hf O O O O Hf O Hf O O O O Sr B O O B Sr O O O Sr O O Sr Sr O Sr", "tags": "10111001000001111011110001100110010111100010001010000010110100100001101012122121121112211211112112221122221222212121212211221221111211122221121211111111111111111", "positions_angstrom": [[6.472, 7.172, 10.996], [4.267, 9.809, 8.743], [4.068, 4.358, 12.488], [0.014, 3.892, 17.615], [3.879, 3.59, 11.06], [1.011, 0.326, 6.695], [6.202, 9.382, 6.822], [7.221, 0.323, 11.631], [4.406, 6.244, 7.164], [1.91, 1.123, 5.594], [3.037, 5.492, 7.555], [6.726, 3.792, 5.134], [10.164, 8.204, 6.583], [2.252, 9.966, 10.58], [1.729, 2.001, 11.428], [2.937, 5.451, 12.705], [8.062, 1.855, 11.609], [7.624, 4.59, 7.553], [3.358, 1.536, 9.549], [6.609, 6.046, 15.343], [1.668, 8.168, 13.547], [4.1, 3.189, 13.632], [8.337, 10.475, 7.813], [10.288, 6.881, 9.124], [7.386, 8.302, 8.861], [1.948, 3.787, 9.315], [7.997, 9.395, 11.183], [5.408, 3.419, 7.416], [9.9, 5.67, 8.118], [3.391, 2.999, 15.116], [6.05, 6.673, 12.507], [10.489, 1.35, 7.401], [3.357, 1.663, 6.121], [1.637, 0.411, 11.866], [8.288, 2.269, 6.481], [1.039, 6.801, 10.097], [2.692, 0.036, 13.087], [3.2, 9.165, 15.479], [7.691, 7.998, 10.364], [9.252, 4.658, 5.631], [2.946, 2.609, 7.402], [0.332, 9.541, 5.97], [4.271, 1.88, 15.888], [2.288, 4.052, 7.73], [7.985, 3.82, 6.162], [8.599, 2.178, 9.117], [7.366, 2.241, 10.152], [4.647, 9.438, 7.202], [2.894, 0.046, 9.194], [0.233, 6.815, 5.948], [1.908, 10.267, 7.92], [6.268, 4.406, 8.406], [8.918, 1.454, 7.719], [4.84, 5.424, 5.798], [2.147, 9.536, 14.293], [10.433, 8.205, 8.197], [3.653, 4.475, 15.786], [6.576, 3.637, 9.813], [7.622, 9.087, 7.476], [9.069, 7.14, 10.296], [4.16, 0.255, 6.348], [5.475, 5.844, 8.373], [2.692, 2.769, 10.358], [4.175, 7.852, 6.954], [10.364, 5.351, 6.586], [8.543, 8.26, 6.423], [1.026, 4.237, 6.729], [1.114, 1.2, 15.89], [7.542, 6.653, 13.265], [4.233, 2.712, 5.204], [6.437, 0.876, 10.25], [5.255, 3.833, 5.82], [7.475, 9.96, 17.45], [6.086, 1.614, 23.288], [6.564, 3.241, 19.285], [6.089, 5.114, 23.298], [0.835, 1.612, 23.289], [7.904, 3.421, 17.636], [2.13, 10.355, 22.92], [-0.169, 6.935, 17.732], [6.409, 6.722, 19.248], [8.856, 3.362, 21.529], [5.043, 1.528, 19.714], [2.228, 5.226, 19.411], [1.883, 2.379, 15.01], [8.527, 8.614, 23.341], [6.134, 6.861, 21.336], [3.716, 4.978, 18.016], [4.946, 5.199, 19.71], [6.131, 10.364, 21.331], [1.222, 6.974, 19.153], [-0.254, 1.726, 19.599], [2.185, 8.87, 18.864], [4.954, 8.362, 19.281], [6.135, 3.37, 21.334], [7.822, 6.877, 17.662], [8.911, 8.556, 18.197], [0.883, 6.858, 21.336], [2.133, 3.358, 22.922], [6.087, 8.615, 23.29], [6.277, 10.241, 19.155], [7.499, 8.567, 19.624], [7.382, 10.361, 22.915], [3.603, 10.357, 21.529], [-0.531, 1.612, 21.815], [7.383, 3.36, 22.919], [1.929, 0.745, 17.221], [7.383, 6.861, 22.922], [2.131, 6.856, 22.924], [-0.532, 8.611, 21.816], [3.276, 8.608, 23.346], [3.744, 1.7, 18.074], [3.281, 5.106, 23.348], [7.563, 5.057, 19.54], [4.717, 8.608, 21.819], [-0.214, 8.612, 19.723], [3.605, 6.858, 21.536], [9.088, 5.14, 18.103], [0.834, 8.608, 23.292], [-0.528, 5.111, 21.819], [2.859, 6.799, 17.461], [0.933, 10.576, 19.168], [8.527, 1.608, 23.34], [8.854, 10.362, 21.523], [5.532, 5.956, 17.423], [3.275, 1.603, 23.342], [0.885, 3.368, 21.335], [7.481, 1.408, 19.131], [-0.274, 5.186, 19.748], [2.582, 3.337, 17.816], [3.729, 8.647, 17.586], [4.722, 5.11, 21.823], [2.322, 1.53, 19.548], [1.073, 3.401, 19.2], [5.123, 3.302, 17.924], [3.607, 3.361, 21.535], [0.881, 10.359, 21.332], [8.53, 5.109, 23.342], [4.716, 1.608, 21.816], [4.759, 10.413, 17.702], [8.565, 1.341, 17.31], [0.838, 5.111, 23.297], [7.513, 1.526, 15.655], [8.855, 6.861, 21.532], [5.386, 7.959, 16.252], [5.732, 10.318, 15.248], [7.546, 5.732, 14.342], [5.555, 5.096, 12.452], [6.695, 0.136, 13.075], [5.965, 6.748, 16.369], [10.001, 8.223, 12.487], [-0.37, 1.775, 16.031], [4.884, 7.585, 13.056], [0.918, 10.353, 14.967], [3.3, 6.67, 14.792], [8.208, 4.59, 14.381], [-0.533, 10.262, 17.747], [9.072, 2.254, 13.901], [6.258, 3.58, 15.782], [0.149, 10.487, 12.189], [2.948, 7.467, 11.34]]}, "run_times": ["melt and quench of 2 cells with the learned potential PET-MAD, 64 runs (161 atoms): 2,542 to 6,473 s each on 4 vCPUs (AMD EPYC, Intel Xeon).", "r²SCAN relaxation, 127 runs (161 atoms): 115 to 875 s each on 16 vCPUs (AMD EPYC, Intel Xeon).", "HSE06 single point, 4 runs (161 atoms): 391 to 465 s each on 16 vCPUs (AMD EPYC)."]}